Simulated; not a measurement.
{"formula": "WRu3", "space_group": "P-6m2", "property": "Raman spectrum", "method": {"name": "harmonic modes at Γ, from force constants by perturbation theory in r²SCAN", "program": "The DFT code, with our own scripts for the modes and their symmetries", "known_error": "In our tests on 8 metals, half of 23 measured Raman lines were met within 2.1%, but three were 13 to 15% off."}, "notes": ["The lines' areas aren't calculated.", "The k-points can move a metal's low modes far: in our tests a denser mesh raised one by half in one metal, and made a large imaginary one real in another.", "The values leave out spin–orbit coupling."], "caution": "Some of these results are doubtful; see the notes after them.", "structure": {"cell": {"a": 2.737, "c": 8.707}, "sites": [["W", "1a", 0, 0, 0], ["Ru", "1b", 0, 0, 0.5], ["Ru", "2h", "1/3", "2/3", 0.2563]], "relaxed_in": "r²SCAN", "starting_structure": "an ordered model of a disordered alloy, made by putting other elements into a structure from the Materials Project or the Crystallography Open Database and relaxing it with the learned potential PET-OMat"}, "values": {"lines_allowed_by_symmetry": 4, "strongest_line_cm-1": null, "strongest_line_percent_of_area": null, "strongest_line_efficiency_1e-9_per_cm_per_sr": null, "total_efficiency_1e-9_per_cm_per_sr": null, "lines": [{"frequency_cm-1": 84, "symmetry": "E′", "kinetic_energy_and_motion": "W 62%, Ru 38%"}, {"frequency_cm-1": 99, "symmetry": "E″", "kinetic_energy_and_motion": "Ru 100%"}, {"frequency_cm-1": 176, "symmetry": "E′", "kinetic_energy_and_motion": "Ru 99%"}, {"frequency_cm-1": 196, "symmetry": "A1′", "kinetic_energy_and_motion": "Ru 100%"}], "optical_modes_by_where_symmetry_allows_them": {"Raman": "A1′ + E″", "infrared": "2A2″", "Raman and infrared": "2E′"}}, "ground_state": {"method": "r²SCAN", "program": "dft", "energy_above_hull_meV_per_atom": 131, "magnetic_order": "none"}, "notes_on_the_results": {"notes": ["In r²SCAN the crystal has no gap, so any laser would be in resonance.", "A separate calculation of its harmonic spectrum, by frozen waves, found no imaginary mode at its own wavevectors.", "The remaining notes are on the crystal's structure and ground state.", "The crystal lies 131 meV per atom above another structure of this formula, one from the Materials Project in space group P6_3/mmc."]}, "run_times": {"this_property": ["r²SCAN DFPT Γ-point phonons with their ground state (4 atoms, 4,608 k-points): 4.7 min on 16 vCPUs (AMD EPYC)."]}}